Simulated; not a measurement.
{"formula": "CeAgH2Br8", "space_group": "P-1", "property": "Bader charges", "method": {"name": "r²SCAN+rVV10, with Bader's analysis of the density", "program": "our DFT code", "known_error": "In our tests on over 100 crystals, our DFT code's and VASP's mean charges of an element differed by 0.01 e in the median, and by about 0.3 e at most, in perchlorates, where our DFT code's match a calculation with all the electrons."}, "notes": ["Sites are numbered by element in the order of the structure's list, and are given only where an element's atoms differ by 0.05 e or more.", "A Bader charge is not an oxidation state: in a salt it's usually smaller, and in an alloy it also counts how the atoms share the space.", "Our own script averages the atoms' charges, and gives any maximum of the density on a bond between two like atoms of a non-metal or metalloid to those atoms.", "The remaining notes are on the crystal's structure and ground state.", "r²SCAN leaves the 4f electron of trivalent Ce at the Fermi level, which can make an insulator a metal. A partly filled 4f shell has several states in r²SCAN, and a calculation can end in one that is up to 0.1 eV per atom above the lowest.", "r²SCAN+rVV10 can choose the wrong magnetic order, or give one to a crystal that really has none."], "caution": "The crystal's structure or ground state is in some doubt; see the notes after the results.", "values": {"mean_charges_e": {"Ag": 0.65, "Ce": 2.04, "H": 0.2, "Br": -0.39}, "charges_of_unlike_sites_e": {"Br1": -0.42, "Br2": -0.52, "Br3": -0.42, "Br4": -0.18}, "mean_basin_volumes_Å3": {"Ag": 18.0, "Ce": 18.6, "H": 5.2, "Br": 36.8}}, "structure": {"cell": {"a": 6.776, "b": 7.582, "c": 7.009, "alpha": 89.92, "beta": 96.46, "gamma": 106.8}, "sites": [["Ag", "1a", 0, 0, 0], ["Ce", "1c", 0, 0.5, 0], ["H", "2i", 0.2659, 0.8817, 0.3832], ["Br", "2i", 0.2509, 0.8313, 0.8712], ["Br", "2i", 0.2402, 0.5621, 0.3493], ["Br", "2i", 0.2514, 0.2993, 0.8704], ["Br", "2i", 0.2677, 0.0735, 0.3849]], "relaxed_in": "r²SCAN+rVV10", "starting_structure": "a calculated one from the Alexandria database"}, "ground_state": {"method": "r²SCAN+rVV10", "program": "our DFT code", "energy_above_hull_meV_per_atom": 30, "magnetic_order": "antiferromagnetic"}, "notes_on_the_results": {"notes": ["The remaining notes are on the crystal's structure and ground state.", "In r²SCAN+rVV10, a gap as narrow as this crystal's is often half the real one, or less.", "Its Ce comes out tetravalent, with no moment, which is doubtful in a compound without N, O, F or Cl: in our tests Ce was trivalent in all 30 such compounds that had a gap and a measured structure, though most of their formulas ask for that. So the real crystal, if it exists, may have moments on Ce, and then a narrower gap or none, whatever the method's usual error."]}, "run_times": {"this_property": ["Our DFT code, r²SCAN+rVV10 single point with Bader charges (24 atoms, 60 k-points, spin-polarised): 1.7 min on 16 vCPUs (Intel Xeon)."]}}